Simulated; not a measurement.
{"film": "amorphous InGaZnO₄", "defect": "one added H", "method": "Plane-wave PAW DFT in VASP 6.6.1, with the potentials In_d, Ga_d_GW, Zn, O and H, at 450 eV, in a periodic amorphous cell of about 72 metal atoms, made self-consistent at the one k-point (¼, ¼, ¼). Each run begins with a rough one in PBEsol, which in a charged cell gives a BRMIX warning, as it starts from neutral atoms. Every run is a single point at a structure that r²SCAN relaxed in our DFT code, in a cell that a learned potential had quenched. A defect's structure is a minimum from a search about one site. It needn't be the lowest there, nor its charge the stable one. The cell has one defect for about 100 O, and a uniform background cancels any charge. Its O are matched to the perfect film's by the least movement, which also names any vacant site, and a distance from the defect is from the nearest of that site and its H. r²SCAN and LAK are meta-GGAs, and HSE06 is a screened hybrid. A shift is a core electron's binding energy, as XPS sees it, less its element's mean in the perfect cell. An initial-state shift has no hole, and is that of the depth of r²SCAN's 1s level, for the metals too. A shift with the hole comes from the cost in total energy of taking an electron from one atom's O 1s, In 3d, Ga 2p or Zn 2p shell and out of the cell, while the valence electrons relax, without spin, and the atoms and the other core electrons are held. That cost less the 1s level's depth is set against its mean over eight O, or two atoms of that metal, drawn at random from the perfect cell, and the difference is added to the initial-state shift. A defect's cell is aligned with the perfect one on the levels of the half of the atoms that lie furthest from the defect. The atoms described are any hydroxyl's O, the nearest metal to any H on metal and, where electrons are trapped, the nearby metal or pair of metals whose spheres gain most s electrons in r²SCAN. Beside an H, those must also match the metals that hold the electrons in our DFT code. If that leaves no O or no metal, the most changed one is added, which is that within 4 Å whose 1s level the defect moves most, up or down. In, Ga and Zn count as bonded to O within 2.65, 2.35 and 2.5 Å, and to H within 2.45, 2.2 and 2.25, and H to O within 1.3.", "film's_making": "The film is modelled by 8 cubic, periodic and stoichiometric cells of 168 atoms, with no surface and no hydrogen of their own. A learned potential cooled each from a melt, at 10 K/ps from 1,900 to 700 K, at no pressure. r²SCAN relaxed the cells to zero pressure, though a cube keeps a shear stress of about 1 GPa, and aged them: it put a vacancy (neutral, and +2) or a proton at each O, or a hydride beside each metal atom, relaxed, undid that and relaxed again, and kept any form that was over 0.04 eV lower with no O–O or metal–metal bond. A wider search can still find lower ones. A sputtered or ALD film isn't made so, and its structure may differ.", "known_errors": "An initial-state shift can have the wrong sign beside a defect: in our first 450 or so defects, r²SCAN's hole added 0.4 to 1.0 eV at a hydroxyl, and took 0.3 to 1.0 eV from a metal with trapped electrons, 0.2 ± 0.1 from a hydride's metal and 0.1 ± 0.2 from an O beside a vacancy. Beside a charged defect that was alone, with no free carriers, the shifts would be roughly 0.2 eV higher for each positive charge and lower for each negative one, which can be 100% of them, and that isn't added. The few drawn atoms leave the zero of the shifts with a hole unsure by about 0.04 eV, or 8% of a shift of 0.5 eV. In five defects' cells, a cutoff of 600 eV or four k-points moved r²SCAN's shifts by at most 0.01 eV, or 2% of their mean size. Between gases, such shifts were within about 5% of those of PySCF with all electrons, though each metal had only two or three gases. No larger cell was tried, and no second code has repeated a film.", "lab_check": "Against hydroxyls' measured O 1s shifts in eight crystalline hydroxides and oxyhydroxides, r²SCAN's were 14% (0.16 eV) off on average, mostly too small, which passes our bar of 25%. LAK's and HSE06's were 12% off. In amorphous InGaZnO₄, ZnGa₂O₄ and ZnAl₂O₄, seven separations of O 1s from a metal's line, less the same in that metal's own oxide, were 92% (0.23 eV) off in r²SCAN, which misses that bar, though the sources themselves scatter by 0.1 to 0.3 eV. The shifts of metal–metal bonds in GaSe and InSe had the right sign and were 33% too small, but are too few for a test. No shift at a vacancy or a hydride was checked.", "series": "XPS shifts: added H atoms in amorphous InGaZnO₄", "cell": {"name": "cell 4, site 136", "atoms_with_no_defect": "In24 Ga24 Zn24 O96", "side_Å": 12.96, "film's_density_g/cm³": 5.84}, "charge": "−1", "hydrogen_is": "H on metal", "atoms_within_4_Å_of_the_defect_or_described_below,_by_their_numbers_in_this_cell,_xyz_in_Å": "H 168: 0.00 0.00 0.00; In 21: 1.12 0.53 -1.29; In 8: -1.25 -0.33 1.25; O 158: -0.29 -2.32 0.73; O 91: 2.07 0.70 1.20; O 136: -2.48 0.40 -0.50; O 155: 1.96 -1.44 -0.80; O 117: -1.13 1.79 1.50; O 138: -0.04 -0.97 -2.45; O 98: -0.19 2.28 -1.32; Ga 39: 0.28 -2.47 -1.17; Ga 31: -1.95 2.35 -0.18; O 131: 0.05 -0.93 2.93; In 17: -1.97 -0.22 -2.45; Ga 25: 3.22 -0.75 0.57; In 2: 1.15 0.97 3.09; Ga 45: 0.99 -2.48 2.33; O 83: 3.01 1.49 -1.16; O 105: -3.12 -0.61 2.04; O 164: -1.48 -3.19 -1.50; O 140: 1.68 1.15 -3.42; O 134: 2.77 -2.41 1.58", "about_this_form": ["This form came from a search for H on metal, which usually isn't the lowest at this charge: in r²SCAN a hydroxyl beside a metal–metal bond is often lower."], "atoms": [{"line": "O 1s of atom 117", "is": "the most changed O within 4 Å", "neighbours_(and_how_many_O_each_metal_has)": "Ga at 1.96 Å (6 O), In at 2.10 Å (6 O), In at 2.14 Å (5 O)", "from_the_defect_Å": 2.59, "in_the_perfect_film": "Ga at 2.03 Å (6 O), In at 2.12 Å (5 O), In at 2.18 Å (6 O), In at 2.50 Å (6 O)", "moved_from_there_Å": 0.2, "initial-state_shift_in_r²SCAN_eV": -0.88, "of_which_the_change_from_the_perfect_film_eV": -0.32, "shift_with_the_hole_eV": {"r²SCAN": -1.01, "LAK": -1.0, "HSE06": -1.06}}, {"line": "In 3d of atom 21", "is": "the nearest metal to an H on metal", "neighbours": "O at 2.12, 2.19, 2.19, 2.21 and 2.28 Å; H at 1.79 Å; nearest metal Ga at 2.96 Å", "from_the_defect_Å": 1.79, "in_the_perfect_film": "O at 2.09, 2.13, 2.13, 2.20, 2.21 and 2.37 Å; nearest metal Ga at 2.92 Å", "moved_from_there_Å": 0.17, "initial-state_shift_in_r²SCAN_eV": -0.14, "of_which_the_change_from_the_perfect_film_eV": 0.04, "shift_with_the_hole_eV": {"r²SCAN": -0.33, "LAK": -0.31, "HSE06": -0.37}}], "other_atoms_within_4_Å": {"columns": "the atom (and its neighbours), its distance from the defect in Å, its initial-state shift in r²SCAN, and the change in that from the perfect film, in eV", "rows": ["In 8 (5 O and 1 H, was 5 O) 1.79 -0.25 -0.35", "O 158 (In2Ga2) 2.45 -0.07 -0.26", "O 91 (InGaZn, was In2Ga) 2.49 -0.56 -0.08", "O 136 (In3Ga) 2.56 -0.29 -0.26", "O 155 (InGa3) 2.56 -0.11 0.14", "O 138 (In3Ga, was In2Ga) 2.63 -0.36 0.21", "O 98 (In2GaZn) 2.64 -0.11 -0.16", "Ga 39 (6 O) 2.75 -0.18 0.27", "Ga 31 (6 O) 3.05 -0.40 -0.13", "O 131 (In3Ga) 3.07 0.32 0.07", "In 17 (4 O) 3.15 -0.02 0.09", "Ga 25 (5 O) 3.36 0.15 -0.01", "In 2 (5 O, was 6 O) 3.44 -0.28 0.08", "Ga 45 (5 O) 3.55 0.35 0.02", "O 83 (InGaZn) 3.55 -0.45 -0.15", "O 105 (In3) 3.78 -0.44 -0.01", "O 164 (In2Ga) 3.82 -0.61 0.04", "O 140 (In2GaZn) 3.98 0.02 -0.02", "O 134 (Ga2Zn2) 4.00 0.70 0.00"]}, "initial-state_shifts_in_r²SCAN_of_the_cell's_96_O": {"mean_change_from_the_perfect_film_of_the_13_within_4_Å_eV": -0.06, "greatest_eV": {"here": 1.14, "at_the_same_sites_in_the_perfect_film": 1.13}, "number_over_+0.8_eV": {"here": 1, "at_the_same_sites_in_the_perfect_film": 1}}, "rough_addition_to_the_shifts_beside_the_defect_if_it_were_alone,_with_no_background_or_free_carriers,_as_a_point_charge_in_the_film's_calculated_static_permittivity_eV": -0.2, "mean_seconds_for_one_hole_on_16_vCPUs,_with_the_last_two_starting_from_r²SCAN's_orbitals": {"the start in PBEsol": 316, "r²SCAN": 446, "LAK": 494, "HSE06": 2650}, "run_times": ["r²SCAN ground state, with core levels and field gradients, in VASP, 2 runs (168 to 169 atoms): 650 to 1,881 s each on 16 vCPUs (AMD EPYC, Intel Xeon).", "single points with a core hole in r²SCAN, then LAK, then HSE06, in VASP, 2 runs (169 atoms): 3,379 to 4,436 s each on 16 vCPUs (AMD EPYC, Intel Xeon).", "LAK ground state, with core levels and field gradients, in VASP (169 atoms): 766 s on 16 vCPUs (AMD EPYC).", "HSE06 ground state, with core levels and field gradients, in VASP (169 atoms): 3,286 s on 16 vCPUs (Intel Xeon)."]}